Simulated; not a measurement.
{"formula": "NaOH", "space_group": "Cmcm", "property": "Seebeck coefficient against doping and temperature", "of": {"carriers": "holes"}, "method": {"name": "Boltzmann equation at a constant relaxation time, on HSE06's bands with spin–orbit coupling, as our own script fitted them to its levels and r²SCAN's", "program": "The DFT code and BoltzTraP2 26.3.1", "known_error": "In our only tests with gaps over 1 eV in r²SCAN, on three oxides and TiCoSb, whose gaps reach 2.2 eV, it fell short of all 14 measured coefficients, typically by a third."}, "notes": ["BoltzTraP2 interpolated the bands from 340 k-points that symmetry leaves distinct, and misses further points near the edges by about 3 meV.", "Each mass is that of one parabolic band with as many holes and the same conductivity or Seebeck coefficient.", "The values without an axis are for grains of all orientations side by side.", "While one sign of carrier conducts, the coefficient depends on how the relaxation time changes with energy, and not on its length. The second set of values has scattering in proportion to the density of states, which in doped crystals missed measurements by more, nearly always falling short, and sometimes had the wrong sign.", "Doping only moves the Fermi level in the static crystal's bands, which is crude at 10²¹ per cm³. Phonon drag and polarons are left out, and whether the crystal can be so doped or so heated isn't calculated.", "The remaining notes are on the crystal's structure and ground state.", "A real form can lie above another if it is made at high pressure or temperature. DFT can also misrank two forms, as r²SCAN puts rutile above anatase, and hcp Co above bcc.", "The gap in r²SCAN+rVV10 is typically 20 to 30% too narrow, by our tests."], "caution": "Some of these results are doubtful; see the notes after them.", "values": {"net_doping_per_cm3": [1e+18, 1e+19, 1e+20, 1e+21], "seebeck_coefficient_microvolt_per_K": {"300 K": [712, 514, 320, 154], "600 K": [821, 622, 425, 235], "900 K": [874, 676, 478, 283]}, "seebeck_coefficient_with_scattering_by_density_of_states_microvolt_per_K": {"300 K": [621, 423, 232, 79], "600 K": [743, 545, 348, 169], "900 K": [812, 614, 417, 228]}, "seebeck_coefficient_by_axis_microvolt_per_K": {"a": {"300 K": [826, 628, 428, 220], "600 K": [898, 700, 502, 302], "900 K": [937, 739, 540, 341]}, "b": {"300 K": [695, 497, 302, 127], "600 K": [780, 581, 384, 191], "900 K": [824, 626, 428, 232]}, "c": {"300 K": [701, 504, 310, 144], "600 K": [806, 607, 410, 220], "900 K": [855, 656, 458, 263]}}, "conductivity_over_relaxation_time_1e18_per_ohm_m_s": {"300 K": [0.014, 0.14, 1.4, 12], "600 K": [0.011, 0.11, 1.1, 10], "900 K": [0.0096, 0.096, 0.96, 9.3]}, "conductivity_over_relaxation_time_by_axis_1e18_per_ohm_m_s": {"a": {"300 K": [0.0038, 0.038, 0.4, 5.5], "600 K": [0.0063, 0.063, 0.64, 6.9], "900 K": [0.0077, 0.077, 0.77, 7.9]}, "b": {"300 K": [0.005, 0.05, 0.49, 4.1], "600 K": [0.0032, 0.032, 0.31, 2.8], "900 K": [0.0022, 0.022, 0.22, 2.0]}, "c": {"300 K": [0.033, 0.33, 3.2, 27], "600 K": [0.024, 0.24, 2.4, 22], "900 K": [0.019, 0.19, 1.9, 18]}}, "fermi_level_below_the_valence_band_top_eV": {"300 K": [-0.14, -0.08, -0.02, 0.06], "600 K": [-0.36, -0.24, -0.12, 0.01], "900 K": [-0.6, -0.42, -0.24, -0.05]}, "conductivity_mass_in_electron_masses": {"300 K": [2.0, 2.0, 2.1, 2.3], "600 K": [2.5, 2.5, 2.6, 2.7], "900 K": [2.9, 2.9, 2.9, 3.0]}, "seebeck_mass_in_electron_masses": {"300 K": [5.4, 5.4, 5.6, 6.3], "600 K": [6.3, 6.3, 6.3, 6.5], "900 K": [6.3, 6.4, 6.4, 6.4]}, "highest_power_factor_over_relaxation_time_1e10_W_per_m_K2_s": {"300 K": 29, "600 K": 58, "900 K": 75}, "doping_at_that_power_factor_per_cm3": {"300 K": 1e+21, "600 K": 1e+21, "900 K": 1e+21}, "seebeck_coefficient_at_that_power_factor_microvolt_per_K": {"300 K": 154, "600 K": 235, "900 K": 283}, "gap_of_these_bands_eV": 4.91}, "structure": {"cell": {"a": 3.368, "b": 10.839, "c": 3.357}, "sites": [["Na", "4c", 0, 0.1597, 0.25], ["O", "4c", 0, 0.3697, 0.25], ["H", "4c", 0, 0.4585, 0.25]], "relaxed_in": "r²SCAN+rVV10", "starting_structure": "a calculated one from the Materials Project"}, "ground_state": {"method": "r²SCAN+rVV10", "program": "dft", "energy_above_hull_meV_per_atom": 12, "magnetic_order": "none"}, "notes_on_the_results": {"notes": ["The bands are r²SCAN's, corrected by a fit to HSE06's own levels at 75 k-points. Near the edges the fit misses a point that is left out of it by about 1 meV, on average.", "The bands have a gap of 4.91 eV, against a gap of 3.79 eV in r²SCAN with spin–orbit coupling.", "Within 0.3 eV of their top, the valence bands have maxima at Γ (one valley), at the zone-boundary point k = (0, 1, 0) (one valley, 0.05 eV lower), at a point near k = (0, 0.57, 0) (2 valleys, 0.11 eV lower), at the zone-boundary point k = (0, 0, 0.5) (one valley, 0.26 eV lower) and further off at other points. Here k is in the reciprocal axes of the conventional cell. Valleys with a barrier of under 15 meV between them count as one.", "The highest power factor is sought among the dopings of 10¹⁷ to 10²¹ per cm³ that give the coefficient the carriers' own sign, and leave the Fermi level within 0.5 eV of the gap. At 300, 600 and 900 K it is still rising at one of those limits.", "The remaining notes are on the crystal's structure and ground state.", "The crystal lies 12 meV per atom above another structure of this formula, one from the Materials Project in space group Pbcm."]}, "run_times": {"this_property": ["r²SCAN single point, 2 runs (6 atoms): 5 s (189 k-points) and 6 s (648 k-points) on 4 vCPUs (AMD EPYC).", "r²SCAN single point with band energies, 2 runs (6 atoms, 189 k-points): 4 s (bands at 4 k-points) and 6 s (bands at 168 k-points) on 4 vCPUs (AMD EPYC).", "r²SCAN+SOC single point with band energies, 2 runs (6 atoms, 189 k-points): 5 s (bands at 115 k-points) and 8 s (bands at 222 k-points) on 16 vCPUs (Intel Xeon).", "r²SCAN+SOC single point with band energies, 2 runs (6 atoms, 189 k-points): 11 s (bands at 27 k-points) and 16 s (bands at 42 k-points) on 4 vCPUs (Intel Xeon).", "Gaussian-process model of a hybrid's correction to the bands, 3 runs: 1 to 2 s each on 4 vCPUs (AMD EPYC), summing to 5 s.", "HSE06+SOC single point with band energies, 2 runs (6 atoms, 100 k-points, light settings): 20 s (bands at 28 k-points) and 25 s (bands at 20 k-points) on 16 vCPUs (Intel Xeon).", "BoltzTraP2, band interpolation and Boltzmann transport (6 atoms, 5 bands, 340 irreducible k-points): 10 s on 4 vCPUs (AMD EPYC).", "BoltzTraP2, band interpolation and search for valleys (6 atoms, 5 bands, 340 irreducible k-points): 6 s on 4 vCPUs (AMD EPYC).", "Together these used 20 vCPU-minutes."]}}